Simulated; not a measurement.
{"formula": "EuSe", "space_group": "Fm-3m", "property": "relaxed structure and ground state", "method": {"name": "LDA", "program": "dft", "in_general": "The crystal is relaxed with density functional theory in a plane-wave PAW code, using LDA, the local density approximation, with spin. DFT starts from a learned potential's guess (PET-MAD or PET-OMat) where that lies near the starting structure, and from the starting structure too where the guess goes far. A few collinear magnetic orders are tried wherever a moment survives, and the relaxation keeps the starting symmetry unless such an order lowers it. All this is at 0 K, for perfectly ordered crystals, without zero-point energy, spin–orbit coupling, a Hubbard U or long-range dispersion forces.", "caveats": ["The ground state's runs didn't search the filling of the open d or f shell, so a state of lower energy, perhaps with a gap, may have been missed.", "Its PAW files were made for PBE, and in tests two programs' LDA formation energies typically differed by 0.01 eV per atom, and by 0.02 in oxides."]}, "notes": ["Eu's 4f electrons are in the valence. Functionals often place such levels poorly, and we haven't tested LDA on them."], "values": {"volume_Å3_per_atom": 25.59, "density_g_per_cm3": 7.49, "formation_energy_eV_per_atom": -2.126, "band_gap_eV": 0.0, "magnetic_order": "ferromagnetic", "net_spin_moment_μB_per_formula_unit": 6.92, "largest_atomic_spin_moment_μB": 6.69}, "structure": {"cell": {"a": 5.893}, "sites": [["Eu", "4a", 0, 0, 0], ["Se", "4b", 0.5, 0.5, 0.5]], "relaxed_in": "LDA", "starting_structure": "a measured one from the Crystallography Open Database", "before_relaxation": {"space_group": "Fm-3m", "cell": {"a": 6.191}, "sites": [["Eu", "4a", 0, 0, 0], ["Se", "4b", 0.5, 0.5, 0.5]]}}, "measured": ["Measured at an unlisted temperature: a = 6.191 Å (Wyckoff, Crystal Structures, volume 1, 1963; COD 9008634). The relaxed volume is 13.8% smaller."], "notes_on_the_results": {"notes": ["Relaxed EuSe: space group Fm-3m, 2 atoms in the primitive cell, 25.59 Å³ per atom, 7.49 g/cm³", "Neighbours: Eu has 6 Se at 2.95 Å [EuSe₆ octahedron]. Se has 6 Eu at 2.95 Å.", "Formation energy: −2.126 eV per atom, from bcc Eu (space group Im-3m, antiferromagnetic in LDA) and trigonal Se (space group P3_121).", "Magnetism: ferromagnetic, with a net moment of 6.92 μB per formula unit (μ₀M = 1.576 T). The pairs that Se bridges at over 140° are Eu–Se–Eu at 5.89 Å (180°). The moments within atomic spheres, whose radii are about 0.4 of each atom's shortest bond and so grow with it, are Eu 6.69, Se −0.05 μB.", "This is the lowest state found from five collinear starts. On the structure relaxed from parallel spins, rougher runs with fewer k-points give the states these energies in meV per Eu, by the share of Eu–Eu pairs that are opposed: parallel, 0; 1/3 at 4.17 Å and 1/3 at 5.89 Å, +11.3; 2/3 at 4.17 Å and none at 5.89 Å, +18.2; half at 4.17 Å and all at 5.89 Å, +24. With each relaxed and with the full k-points, the best other state of short period lies 17.3 meV per Eu higher. An order that turns over less often, as with two layers up and two down, or unevenly, as with one spin in four, lies closer to parallel spins, at +10.7 meV per Eu with the full k-points, but isn't counted as the best other state. The list leaves out further states, from +27 up.", "Band gap (LDA): none, so it is a metal. The density of states at the Fermi level, averaged over about 0.1 eV, is 0.58 per eV per atom. Its spin polarisation is 77%, in favour of the majority spin."]}, "run_times": {"this_calculation": ["LDA single point, 6 runs (spin-polarised): from 2 s (2 atoms, 6×6×6 k-mesh) to 14 s (8 atoms, 256 k-points, light settings) on 4 vCPUs (Intel Xeon), summing to 47 s.", "LDA single point (8 atoms, 1,024 k-points, spin-polarised): 15 s on 16 vCPUs (Intel Xeon).", "LDA relaxation, 2 runs (2 atoms, spin-polarised): 14 s (12×12×12 k-mesh, 5 steps) and 16 s (16×16×16 k-mesh, 4 steps) on 4 vCPUs (Intel Xeon).", "LDA relaxation, 2 runs (spin-polarised, 4 steps): 33 s (4 atoms, 2,048 k-points) and 50 s (8 atoms, 1,024 k-points) on 16 vCPUs.", "LDA single point with band energies (2 atoms, 16×16×16 k-mesh, bands at 145 k-points, spin-polarised): 10 s on 4 vCPUs (Intel Xeon).", "Together these used 32 vCPU-minutes."]}}